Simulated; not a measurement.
{"formula": "Sc3Co8Zn", "space_group": "R3m", "property": "plasma frequency and Fermi velocity", "method": {"name": "r²SCAN", "program": "The DFT code and BoltzTraP2 26.3.1", "known_error": "In our tests on 28 metals, its plasma frequencies missed the measured ones by 13% in the median and were mostly too high, most of all in the magnets Fe and FeSn, at 1.7 and 2.6 times the measured."}, "notes": ["BoltzTraP2 interpolated the bands from 396 irreducible k-points. The sums over the Fermi surface are at 300 K, without spin–orbit coupling. The plasma frequency is Drude's, unscreened. All electrons are taken to have one mean free path λ, which isn't calculated. Correlations that make electrons heavier are left out.", "These are the figures of the magnetic order that is given, and can change much with that order.", "The remaining notes are on the crystal's structure and ground state.", "r²SCAN can give a metal moments that are too large, or that the real one lacks, and can choose the wrong order."], "values": {"plasma_frequency_eV": 3.24, "rms_fermi_velocity_1e5_m_per_s": 2.38, "resistivity_times_mean_free_path_1e-16_ohm_m2": 14.0, "lowest_plasma_frequency_eV": 2.78, "highest_plasma_frequency_eV": 3.45, "resistivity_times_mean_free_path_along_best_axis_1e-16_ohm_m2": 12.3, "resistivity_times_mean_free_path_along_worst_axis_1e-16_ohm_m2": 19.5, "spin_polarisation_of_current_percent": 49}, "structure": {"cell": {"a": 4.841, "c": 23.645}, "sites": [["Sc", "3a", 0, 0, 0], ["Sc", "3a", 0, 0, 0.1287], ["Sc", "3a", 0, 0, 0.5094], ["Co", "3a", 0, 0, 0.3148], ["Co", "3a", 0, 0, 0.8162], ["Co", "9b", 0.1671, 0.8329, 0.3981], ["Co", "9b", 0.1642, 0.8358, 0.9004], ["Zn", "3a", 0, 0, 0.6308]], "relaxed_in": "r²SCAN", "starting_structure": "a calculated one from the Open Quantum Materials Database"}, "ground_state": {"method": "r²SCAN", "program": "dft", "energy_above_hull_meV_per_atom": 0, "magnetic_order": "ferromagnetic"}, "notes_on_the_results": {"notes": ["The plasma frequency is 3.45 eV in the ab plane and 2.78 along c, with a root mean square of 3.24.", "The resistivity times λ is 12.3 × 10⁻¹⁶ Ω m² in the ab plane and 19.5 along c, with a harmonic mean of 14.0.", "The mean plasma frequency is 2.79 eV for the majority spin and 1.64 eV for the minority spin, which add in squares. In these sums the two spins have 0.22 and 0.73 states per eV and atom, with root-mean-square velocities of 4.28 and 1.38 × 10⁵ m/s. With one relaxation time, the current's spin polarisation is 49%, in favour of the majority spin."]}, "run_times": {"this_property": ["r²SCAN single point with band energies, 5 runs (12 atoms, 784 k-points, spin-polarised): from 34 s (bands at 58 k-points) to 79 s (bands at 320 k-points) on 16 vCPUs (AMD EPYC), summing to 4.8 min.", "BoltzTraP2, band interpolation and Boltzmann transport, 3 runs (12 atoms, 19 bands): from 8 s (144 irreducible k-points) to 11 s (396 irreducible k-points) on 4 vCPUs (AMD EPYC), summing to 28 s.", "Together these used 79 vCPU-minutes."]}}